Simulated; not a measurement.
{"film": "amorphous In–Ga–Zn oxide (In:Ga:Zn = 1:1:4)", "defect": "one H in an oxygen vacancy", "method": "Plane-wave PAW DFT in VASP 6.6.1, with the potentials In_d, Ga_d_GW, Zn, O and H, at 450 eV, in a periodic amorphous cell of about 72 metal atoms, made self-consistent at the one k-point (¼, ¼, ¼). Each run begins with a rough one in PBEsol, which in a charged cell gives a BRMIX warning, as it starts from neutral atoms. Every run is a single point at a structure that r²SCAN relaxed in our DFT code, in a cell that a learned potential had quenched. A defect's structure is a minimum from a search about one site. It needn't be the lowest there, nor its charge the stable one. The cell has one defect for about 100 O, and a uniform background cancels any charge. Its O are matched to the perfect film's by the least movement, which also names any vacant site, and a distance from the defect is from the nearest of that site and its H. r²SCAN and LAK are meta-GGAs, and HSE06 is a screened hybrid. A shift is a core electron's binding energy, as XPS sees it, less its element's mean in the perfect cell. An initial-state shift has no hole, and is that of the depth of r²SCAN's 1s level, for the metals too. A shift with the hole comes from the cost in total energy of taking an electron from one atom's O 1s, In 3d, Ga 2p or Zn 2p shell and out of the cell, while the valence electrons relax, without spin, and the atoms and the other core electrons are held. That cost less the 1s level's depth is set against its mean over eight O, or two atoms of that metal, drawn at random from the perfect cell, and the difference is added to the initial-state shift. A defect's cell is aligned with the perfect one on the levels of the half of the atoms that lie furthest from the defect. The atoms described are any hydroxyl's O, the nearest metal to any H on metal and, where electrons are trapped, the nearby metal or pair of metals whose spheres gain most s electrons in r²SCAN. Beside an H, those must also match the metals that hold the electrons in our DFT code. If that leaves no O or no metal, the most changed one is added, which is that within 4 Å whose 1s level the defect moves most, up or down. In, Ga and Zn count as bonded to O within 2.65, 2.35 and 2.5 Å, and to H within 2.45, 2.2 and 2.25, and H to O within 1.3.", "film's_making": "The film is modelled by 6 cubic, periodic and stoichiometric cells of 156 atoms, with no surface and no hydrogen of their own. A learned potential cooled each from a melt, at 10 K/ps from 1,900 to 700 K, at no pressure. 2 more of this film's cells were dropped for beginning to crystallise. r²SCAN relaxed the cells to zero pressure, though a cube keeps a shear stress of about 1 GPa, and aged them: it put a vacancy (neutral, and +2) or a proton at each O, or a hydride beside each metal atom, relaxed, undid that and relaxed again, and kept any form that was over 0.04 eV lower with no O–O or metal–metal bond. A wider search can still find lower ones. A sputtered or ALD film isn't made so, and its structure may differ.", "known_errors": "An initial-state shift can have the wrong sign beside a defect: in our first 450 or so defects, r²SCAN's hole added 0.4 to 1.0 eV at a hydroxyl, and took 0.3 to 1.0 eV from a metal with trapped electrons, 0.2 ± 0.1 from a hydride's metal and 0.1 ± 0.2 from an O beside a vacancy. Beside a charged defect that was alone, with no free carriers, the shifts would be roughly 0.2 eV higher for each positive charge and lower for each negative one, which can be 100% of them, and that isn't added. The few drawn atoms leave the zero of the shifts with a hole unsure by about 0.04 eV, or 8% of a shift of 0.5 eV. In five defects' cells, a cutoff of 600 eV or four k-points moved r²SCAN's shifts by at most 0.01 eV, or 2% of their mean size. Between gases, such shifts were within about 5% of those of PySCF with all electrons, though each metal had only two or three gases. No larger cell was tried, and no second code has repeated a film.", "lab_check": "Against hydroxyls' measured O 1s shifts in eight crystalline hydroxides and oxyhydroxides, r²SCAN's were 14% (0.16 eV) off on average, mostly too small, which passes our bar of 25%. LAK's and HSE06's were 12% off. In amorphous InGaZnO₄, ZnGa₂O₄ and ZnAl₂O₄, seven separations of O 1s from a metal's line, less the same in that metal's own oxide, were 92% (0.23 eV) off in r²SCAN, which misses that bar, though the sources themselves scatter by 0.1 to 0.3 eV. The shifts of metal–metal bonds in GaSe and InSe had the right sign and were 33% too small, but are too few for a test. No shift at a vacancy or a hydride was checked.", "series": "XPS shifts: single H atoms in oxygen vacancies in amorphous In–Ga–Zn oxide (In:Ga:Zn = 1:1:4)", "cell": {"name": "cell 2, site 98", "atoms_with_no_defect": "In12 Ga12 Zn48 O84", "side_Å": 12.43, "film's_density_g/cm³": 5.7}, "charge": "−1", "hydrogen_is": "H on metal", "metals_about_the_vacant_site_in_the_perfect_film": "InGaZn2", "atoms_within_4_Å_of_the_defect_or_described_below,_by_their_numbers_in_this_cell,_xyz_in_Å": "the vacant site: 3.40 0.29 -1.74; H 155: 0.00 0.00 0.00; Zn 65: 4.89 0.67 -2.13; In 1: 1.99 0.65 -2.39; Zn 53: -0.70 1.24 0.81; Ga 23: 1.72 -0.40 0.55; O 80: 2.15 1.22 -0.33; Zn 42: 4.20 -1.66 -1.67; Zn 52: -1.04 -0.83 -1.97; Zn 63: 3.96 1.39 0.36; O 89: -1.97 -0.22 1.69; O 74: 1.69 -1.99 -0.47; O 140: -1.56 -2.15 -0.58; O 130: 1.59 0.44 2.23; O 81: 3.63 -0.76 0.85; O 75: 5.66 1.54 -0.50; O 104: 0.35 -2.24 1.85; O 91: -1.57 0.97 -2.34; O 124: 2.34 1.01 -4.44; Zn 24: 0.11 -3.05 0.04; O 105: -1.96 2.36 -0.11; O 149: 6.03 -1.17 -0.91; Ga 16: -2.86 -1.21 0.36; O 120: 5.58 1.26 -3.76; O 82: 3.89 -2.31 -3.49; O 97: 0.63 -0.97 -2.96; Ga 22: -0.96 -1.38 2.76; Zn 64: 3.97 2.15 -4.39; O 131: 0.10 2.69 1.92; Zn 48: 1.93 -2.27 -3.50; Zn 31: -0.77 2.94 -1.63; O 107: 0.91 2.52 -2.61; Zn 41: 2.07 2.34 2.17; Zn 32: -3.18 1.55 -1.43; Zn 30: 3.15 -2.88 0.48; O 141: 3.44 3.81 -3.46; O 88: -3.87 -0.17 -0.78; Zn 38: -5.64 0.16 0.33; O 143: 4.45 -3.41 -0.77", "about_this_form": ["In r²SCAN this form's highest filled level lies over the conduction edge or within 0.3 eV of it, so in a larger cell the band may take its electrons.", "The perfect film here is a lower form of the cell, to which the search for this defect led, though the drawn atoms are the first form's.", "Its H is bonded as at charge +1, and metals nearby trap the two further electrons. Except in Ga-rich films with no In, such forms nearly always lie over their site's form at +1 in HSE06, even with the Fermi level at the conduction edge."], "atoms": [{"line": "O 1s of atom 104", "is": "the most changed O within 4 Å", "neighbours_(and_how_many_O_each_metal_has)": "Ga at 1.82 Å (4 O), Zn at 1.98 Å (4 O), Zn at 1.99 Å (4 O)", "from_the_defect_Å": 2.93, "in_the_perfect_film": "Ga at 1.85 Å (4 O), Zn at 2.05 Å (4 O), Ga at 2.07 Å (5 O), Zn at 2.08 Å (4 O)", "moved_from_there_Å": 0.22, "initial-state_shift_in_r²SCAN_eV": 0.07, "of_which_the_change_from_the_perfect_film_eV": -0.69, "shift_with_the_hole_eV": {"r²SCAN": 0.19, "LAK": 0.21, "HSE06": 0.2}}, {"line": "Zn 2p of atom 53", "is": "the nearest metal to an H on metal", "neighbours": "O at 1.92, 2.00 and 2.12 Å; H at 1.63 Å; nearest metal Ga at 2.93 Å", "from_the_defect_Å": 1.64, "in_the_perfect_film": "O at 1.93, 1.94, 2.01 and 2.12 Å; nearest metal Zn at 2.86 Å", "moved_from_there_Å": 0.13, "initial-state_shift_in_r²SCAN_eV": 0.83, "of_which_the_change_from_the_perfect_film_eV": 0.63, "shift_with_the_hole_eV": {"r²SCAN": 0.61, "LAK": 0.62, "HSE06": 0.6}}, {"line": "Zn 2p of atom 65", "is": "a metal with a share of the trapped electrons", "neighbours": "O at 1.87, 2.00 and 2.49 Å; nearest metal Zn at 2.48 Å", "from_the_defect_Å": 1.58, "in_the_perfect_film": "O at 1.83, 1.98, 2.02 and 2.18 Å; nearest metal Zn at 2.65 Å", "moved_from_there_Å": 0.45, "s_electrons_gained_in_r²SCAN": 0.08, "initial-state_shift_in_r²SCAN_eV": 0.96, "of_which_the_change_from_the_perfect_film_eV": 0.62, "shift_with_the_hole_eV": {"r²SCAN": 0.07, "LAK": 0.01, "HSE06": 0.0}}, {"line": "Zn 2p of atom 42", "is": "a metal with a share of the trapped electrons", "neighbours": "O at 1.96, 1.99 and 2.04 Å; nearest metal Zn at 2.48 Å", "from_the_defect_Å": 2.11, "in_the_perfect_film": "O at 1.99, 2.00, 2.02, 2.13 and 2.46 Å; nearest metal Zn at 2.70 Å", "moved_from_there_Å": 0.25, "s_electrons_gained_in_r²SCAN": 0.07, "initial-state_shift_in_r²SCAN_eV": 0.64, "of_which_the_change_from_the_perfect_film_eV": 0.82, "shift_with_the_hole_eV": {"r²SCAN": 0.0, "LAK": -0.04, "HSE06": -0.06}}], "other_atoms_within_4_Å": {"columns": "the atom (and its neighbours), its distance from the defect in Å, its initial-state shift in r²SCAN, and the change in that from the perfect film, in eV", "rows": ["In 1 (4 O, was 5 O) 1.59 0.14 0.42", "Ga 23 (4 O and 1 H, was 5 O) 1.85 -0.07 0.07", "O 80 (InGaZn, was InGaZn2) 2.10 -0.40 -0.24", "Zn 52 (4 O, was 5 O) 2.37 0.06 0.20", "Zn 63 (4 O) 2.43 0.38 0.24", "O 89 (Ga2Zn2) 2.60 1.18 -0.13", "O 74 (GaZn2, was GaZn3) 2.65 -0.24 0.01", "O 140 (GaZn3) 2.72 0.65 -0.03", "O 130 (Ga2Zn) 2.77 0.05 0.04", "O 81 (Ga2Zn2, was Ga2Zn) 2.80 -0.03 -0.13", "O 75 (Zn4) 2.86 0.21 0.19", "O 91 (Zn4) 2.98 -0.38 0.09", "O 124 (InZn3) 3.00 -0.29 -0.19", "Zn 24 (4 O) 3.05 0.16 -0.15", "O 105 (Zn4) 3.07 -0.26 -0.01", "O 149 (InZn4) 3.12 0.11 0.02", "Ga 16 (4 O) 3.13 0.44 -0.03", "O 120 (Zn3) 3.13 -0.60 -0.13", "O 82 (InZn3) 3.17 -0.03 0.13", "O 97 (In2Zn2) 3.18 -0.05 -0.01", "Ga 22 (4 O) 3.23 0.24 -0.24", "Zn 64 (4 O) 3.29 -0.36 -0.04", "O 131 (GaZn3) 3.31 0.60 0.12", "Zn 48 (4 O) 3.44 0.31 0.20", "Zn 31 (5 O) 3.44 -0.01 0.08", "O 107 (In2Zn2, was In2Zn) 3.46 -0.46 0.27", "Zn 41 (4 O) 3.80 0.15 0.15", "Zn 32 (4 O) 3.82 -0.17 0.02", "Zn 30 (4 O, was 3 O) 3.87 0.31 -0.39", "O 141 (In2Zn2) 3.92 -0.37 -0.01", "O 88 (GaZn3) 3.96 0.67 0.00", "Zn 38 (4 O) 3.97 0.16 0.01", "O 143 (InZn3) 3.97 -0.38 0.02"]}, "initial-state_shifts_in_r²SCAN_of_the_cell's_83_O": {"mean_change_from_the_perfect_film_of_the_20_within_4_Å_eV": -0.03, "greatest_eV": {"here": 1.18, "at_the_same_sites_in_the_perfect_film": 1.31}, "number_over_+0.8_eV": {"here": 2, "at_the_same_sites_in_the_perfect_film": 4}}, "rough_addition_to_the_shifts_beside_the_defect_if_it_were_alone,_with_no_background_or_free_carriers,_as_a_point_charge_in_the_film's_calculated_static_permittivity_eV": -0.22, "mean_seconds_for_one_hole_on_16_vCPUs,_with_the_last_two_starting_from_r²SCAN's_orbitals": {"the start in PBEsol": 254, "r²SCAN": 356, "LAK": 420, "HSE06": 3329}, "run_times": ["r²SCAN ground state, with core levels and field gradients, in VASP, 2 runs (156 atoms): 681 to 709 s each on 16 vCPUs (AMD EPYC).", "single points with a core hole in r²SCAN, then LAK, then HSE06, in VASP, 4 runs (156 atoms): 3,809 to 4,638 s each on 16 vCPUs (AMD EPYC).", "LAK ground state, with core levels and field gradients, in VASP (156 atoms): 862 s on 16 vCPUs (Intel Xeon).", "HSE06 ground state, with core levels and field gradients, in VASP (156 atoms): 2,889 s on 16 vCPUs (AMD EPYC)."]}